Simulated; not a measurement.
{"formula": "CdZn4Te4S", "space_group": "Imm2", "property": "point defect", "of": {"defect": "V on Zn's site", "site": ["Zn", "4d", 0, 0.4078, 0.0528]}, "method": {"name": "HSE06 supercell at one k-point, with the atoms held where r²SCAN+rVV10 left them after a search in PBEsol, and corrected for its size", "program": "VASP 6.6.1, with our DFT code for the band gap and the permittivities, and pydefect 0.10.1 for the correction", "known_error": "Twelve levels of V to Ni in five semiconductors, none an oxide or halide, lay 0.2 eV too near the valence band on average and up to 0.75."}, "notes": ["Charges from +3 to −3 were calculated, in a supercell of 50 atoms whose images lie 10.5 Å apart. There, at one mean-value k-point, away from Γ, VASP relaxed 43 defect structures with PBEsol, and then, with r²SCAN+rVV10, the best at each charge that the defect held. A relaxation stops, often at its first step in the second functional, once it is predicted to gain under 4 meV more in the first or 8 meV in the second, and that gain is counted. One that runs out of steps may have up to 50 meV left. The size correction (after Kumagai and Oba) uses a static permittivity of 10.2 to 10.3 by axis. Of two sites it is on the one that is lowest at a charge of +3, by 0.18 eV in PBEsol. Its other charges were started only there, and on another site its levels may differ.", "Where V has a partly filled d or f shell, its levels are less sure, since its structures and spins come from semilocal functionals, and a hybrid too can misplace such a shell.", "Only the nearest neighbours are listed, so longer bonds may be left out.", "The remaining notes are on the crystal's structure and ground state.", "The gap in r²SCAN+rVV10 is typically 20 to 30% too narrow, by our tests.", "With spin–orbit coupling a gap in r²SCAN+rVV10 is usually too narrow, so it needn't be nearer the real one than the gap without."], "structure": {"cell": {"a": 4.276, "b": 21.19, "c": 6.039}, "sites": [["Cd", "2a", 0, 0, 0], ["Zn", "4d", 0, 0.2031, 0.0543], ["Zn", "4d", 0, 0.4078, 0.0528], ["Te", "4d", 0, 0.1009, 0.3018], ["Te", "4d", 0, 0.3045, 0.3023], ["S", "2b", 0, 0.5, 0.2638]], "relaxed_in": "r²SCAN+rVV10", "starting_structure": "a calculated one, made by putting other elements into a structure from the Materials Project or the Crystallography Open Database and relaxing it with the learned potential PET-OMat"}, "values": {"host_band_gap_eV": 2.01, "stable_charges": [1, 0], "transition_levels": [{"charges": "+1/0", "above_valence_band_eV": 0.67, "below_conduction_band_eV": 1.34}]}, "ground_state": {"method": "r²SCAN+rVV10", "program": "our DFT code", "energy_above_hull_meV_per_atom": 28, "magnetic_order": "none"}, "notes_on_the_results": {"notes": ["VASP then ran HSE06 on five of the defect's structures and on the perfect cell, with the atoms held. Those are the states that were stable in r²SCAN or might become so, with any other spin that lay lowest in PBEsol but that neither of the two could hold, and the hybrid hasn't tested any other charge. The valence-band top is the perfect cell's highest level, moved by r²SCAN's step from its k-point to the true top, and the gap of 2.0 eV is HSE06's by our DFT code. These values leave out spin–orbit coupling, which narrows the ground state's gap by 0.20 eV.", "As the Fermi level rises through the gap, the defect's charge goes from +1 to 0. (+1/0) lies 0.67 eV above the valence-band top and 1.34 eV below the conduction-band bottom. No negative state was found to be stable in the gap (though the crossing (0/−1) lies only 0.16 eV inside the conduction band).", "Counting from the valence-band top, the study from r²SCAN+rVV10's energies, in the same gap, has (+1/0) at 0.86 eV.", "At a charge of +1, with two unpaired electrons and 88% of the atoms' spin on one V, it has 1 S at 2.31 Å and 3 Te at 2.67 Å, where Zn had 1 S at 2.33 Å and 3 Te at 2.63 to 2.66 Å. At a charge of 0, with three unpaired electrons and 94% of the atoms' spin on one V, it has 1 S at 2.35 Å and 3 Te at 2.75 Å, where Zn had 1 S at 2.33 Å and 3 Te at 2.63 to 2.66 Å, and lies 0.3 Å off the site.", "In HSE06 some of the charge is in a band at a charge of +3, so that state is left out."]}, "run_times": {"this_property": ["Our DFT code, r²SCAN single point (10 atoms, 36 k-points): 5 s on 4 vCPUs (AMD EPYC 9R45).", "Our DFT code, r²SCAN single point (10 atoms, 200 k-points): 8 s on 16 vCPUs (Intel Xeon).", "Our DFT code, r²SCAN single point with band energies, 3 runs (10 atoms): from 15 s (36 k-points, bands at 4 k-points) to 32 s (36 k-points, bands at 60 k-points) on 4 vCPUs (Intel Xeon), summing to 68 s.", "Our DFT code, HSE06 single point with band energies (10 atoms, 48 k-points, bands at 1 k-point): 57 s on 16 vCPUs (AMD EPYC).", "Our DFT code, r²SCAN DFPT Γ-point phonons, permittivity and Born charges with their ground state (10 atoms, 64 k-points, 432-point k-mesh for the density and further k-points of its own for the field's response): 7 s on one H100 GPU.", "pydefect, finite-size charge corrections, 51 runs: 2 to 3 s each on 4 vCPUs, summing to 2.0 min.", "Its runs, timed or not, include those on the perfect crystal, and the semilocal search for the defect's structures."]}}